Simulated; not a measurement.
{"formula": "Mn2ZrWO8", "space_group": "Cmmm", "property": "orbital make-up of the electronic states", "method": {"name": "r²SCAN+U (U = 1.7 eV on Mn and 3 eV on W), with Löwdin's projections of the states", "program": "our DFT code", "known_error": "In our tests on eleven compounds of Cr to Ni, VASP's U, which acts on other orbitals than our DFT code's, gave the d states 1 to 9 points more of the valence edge, in one made the lowest empty state another band's, and moved the d states' centre up by up to 0.4 eV and the anion's p down by up to 0.6 in the five where those were compared, while another choice of orbitals often changes a share by 10 to 60% of itself."}, "notes": ["Our DFT code projects the states on free atoms' orbitals, made orthogonal by Löwdin's method, and our own script averages over energy, so counts and shares are approximate.", "A shell's centre is the mean energy of the middle 80% of its filled states, over all its element's atoms, and its marks are the means around their 10% and 90% points. Its count includes its share of the bonds, so a formally empty shell has one too.", "What a shell has below the lowest energy that is counted, as in the 2s bands of N, O and F, is left out, so its count can be short.", "Energies are from the valence-band top, and states are counted down to −12 eV. A shell may have gaps between its marks, so its centre is a mean and needn't be a level. Weight in a distant band can pull a mark far out, and the centre too.", "The U lowers the filled states of the shell that it acts on and raises the empty ones, so these figures depend on its size.", "The shares of the highest filled and the lowest empty state are means over any states that are degenerate with them. Those within 0.3 eV can differ, since a flatter band nearby can outweigh that state.", "The rest of the states lies in shells that aren't named, such as most elements' outer s, or in no orbital, as between the atoms. Most metals' empty p shells aren't projected on, so their neighbours' counts and shares take in part of that weight.", "These states are calculated without spin–orbit coupling, which would split W 5d.", "The remaining notes are on the crystal's structure and ground state.", "In our tests on oxides, the gap in r²SCAN with a U missed measured ones by 0.5 eV on average, and was about as often too wide as too narrow.", "r²SCAN+U can choose the wrong magnetic order, or give one to a crystal that really has none."], "caution": "The crystal's structure or ground state is in some doubt; see the notes after the results.", "values": {"filled_shells": {"Mn 3d": {"electrons_per_atom": 4.9, "centre_eV": -3.54, "lower_mark_eV": -5.7, "upper_mark_eV": -0.9}, "Zr 4d": {"electrons_per_atom": 1.7, "centre_eV": -4.2, "lower_mark_eV": -6.1, "upper_mark_eV": -2.1}, "W 5d": {"electrons_per_atom": 2.9, "centre_eV": -5.11, "lower_mark_eV": -6.4, "upper_mark_eV": -2.8}, "O 2p": {"electrons_per_atom": 4.9, "centre_eV": -3.35, "lower_mark_eV": -5.8, "upper_mark_eV": -1.3}}, "shares_within_0.3_eV_of_the_valence_band_top_percent": {"O 2p": 49, "Mn 3d": 43, "Zr 4d": 2, "W 5d": 1, "the rest": 5}, "shares_within_0.3_eV_of_the_conduction_band_bottom_percent": {"Mn 3d": 48, "O 2p": 30, "W 5d": 10, "Zr 4d": 6, "the rest": 6}, "shares_of_the_highest_filled_state_percent": {"O 2p": 51, "Mn 3d": 45, "the rest": 4}, "shares_of_the_lowest_empty_state_percent": {"Mn 3d": 47, "O 2p": 21, "W 5d": 18, "Zr 4d": 9, "the rest": 5}}, "structure": {"cell": {"a": 6.522, "b": 7.024, "c": 6.05}, "sites": [["Mn", "4k", 0, 0, 0.2496], ["Zr", "2b", 0.5, 0, 0], ["W", "2c", 0.5, 0, 0.5], ["O", "4g", 0.1834, 0, 0], ["O", "4h", 0.1974, 0, 0.5], ["O", "8n", 0, 0.3158, 0.2704]], "relaxed_in": "r²SCAN+U (U = 1.7 eV on Mn and 3 eV on W)", "starting_structure": "a calculated one from the Alexandria database"}, "ground_state": {"method": "r²SCAN+U", "program": "our DFT code", "energy_above_hull_meV_per_atom": 58, "magnetic_order": "antiferromagnetic"}, "notes_on_the_results": {"notes": ["The remaining notes are on the crystal's structure and ground state.", "The electrons with a U may settle in several states, and this is the lowest that a search found in this cell."]}, "run_times": {"this_property": ["Our DFT code, r²SCAN+U single point with density of states (24 atoms, 72 k-points, 648-point k-mesh for the density of states, spin-polarised): 58 s on 16 vCPUs (AMD EPYC)."]}}